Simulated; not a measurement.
{"formula": "NiCO3", "space_group": "Pna2_1", "property": "magnetic ground state among collinear orders", "method": {"name": "r²SCAN+U (U = 2.4 eV on Ni)", "program": "dft", "known_error": "On oxides and halides with a U in our tests, it told rightly whether a magnet has a net moment or is an antiferromagnet in 158 of 184, missed measured ordered moments by 0.3 μB on average, and gave an order to 10 of 11 that really have none. Its competing phases and elements may have used any of our builds. Put on one zero, their energies agreed within 0.13 meV per atom in nine of ten, but about one magnetic run in fifty ended in another state."}, "notes": ["The moments are spins alone, and a site's is that within a sphere whose radius is about 0.4 of its atom's shortest bond.", "A label such as O2 counts that element's sites, in the structure's order.", "In our tests on oxides of divalent Mn or Ni, the gap in r²SCAN with a U was mostly too narrow, by up to 1.8 eV."], "caution": "Some of these results are doubtful; see the notes after them.", "structure": {"cell": {"a": 6.095, "b": 4.194, "c": 7.822}, "sites": [["Ni", "4a", 0.0494, 0.1728, 0], ["C", "4a", 0.1916, 0.5959, 0.1892], ["O", "4a", 0.0758, 0.6943, 0.0627], ["O", "4a", 0.2047, 0.7458, 0.3312], ["O", "4a", 0.2105, 0.8237, 0.6718]], "relaxed_in": "r²SCAN+U (U = 2.4 eV on Ni)", "starting_structure": "a calculated one from the Alexandria database"}, "values": {"magnetic_order": "antiferromagnetic", "kind_of_order_is_decided_in_this_method": true, "net_moment_μB_per_formula_unit": 0.0, "site_moments_μB": {"Ni": [1.7, -1.7], "O2": [0.04, -0.04], "O3": [0.05, -0.05]}, "list_of_orders": [{"order": "the ground state's order (spins opposed in none of the Ni–Ni pairs at 3.12 Å, all at 4.19 Å and half at 4.21 Å)", "energy_meV_per_magnetic_atom": -9.8}, {"order": "spins opposed in half of the Ni–Ni pairs at 3.12 Å, all at 4.19 Å and none at 4.21 Å", "energy_meV_per_magnetic_atom": -9.0}, {"order": "spins opposed in half of the Ni–Ni pairs at 3.12 Å, all at 4.19 Å and half at 4.21 Å", "energy_meV_per_magnetic_atom": -8.5}, {"order": "spins opposed in half of the Ni–Ni pairs at 3.12 Å, all at 4.19 Å and all at 4.21 Å", "energy_meV_per_magnetic_atom": -6.5}, {"order": "parallel spins", "energy_meV_per_magnetic_atom": 0}]}, "ground_state": {"method": "r²SCAN+U", "program": "dft", "energy_above_hull_meV_per_atom": 125}, "notes_on_the_results": {"notes": ["By their coarse meshes of k-points, the list's energies can be several meV off.", "The crystal lies 125 meV per atom above another structure of this formula, a measured one (COD 9007712) in space group R-3c.", "Spins are parallel out to 3.12 Å, and opposed in all of the Ni–Ni pairs at 4.19 Å and in half at 4.21 Å. The pairs that O bridges at over 140° are Ni–O–Ni at 4.19 Å (152°), all opposed.", "This is the lowest state found from 16 collinear starts. The list's distances and energies, per Ni, are from rougher runs with fewer k-points, on the structure relaxed from parallel spins. With the full k-points, and relaxed only where that promised a gain, this state lies 9.8 meV per Ni below parallel spins. Relaxing this order promised next to no gain, so its structure is the one to which the parallel start relaxed. The list leaves out further states, from −5.6 up."]}}